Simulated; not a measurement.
{"formula": "ScCuGe", "space_group": "P-62m", "property": "Seebeck coefficient against doping and temperature", "of": {"carriers": "holes"}, "method": {"name": "Boltzmann equation at a constant relaxation time, on r²SCAN's bands with spin–orbit coupling", "program": "The DFT code and BoltzTraP2 26.3.1", "known_error": "In our tests on six undoped semimetals at 300 K, it had the wrong sign in four, and missed the measured coefficients by 9 to 177 μV/K. In later tests with the DFT code on ScAs and WSi₂, whose bands overlap by over 1 eV, it had the right signs, and missed their small coefficients by up to 7 μV/K. Our only test on a doped crystal whose bands overlap by over 0.1 eV in r²SCAN was Cu₃SbSe₄, which is really a semiconductor, and there it missed measured coefficients by up to 340 μV/K."}, "notes": ["BoltzTraP2 interpolated the bands from 624 k-points that symmetry leaves distinct, and misses further points near the edges by about 1 meV.", "Each mass is that of one parabolic band with as many holes and the same conductivity or Seebeck coefficient. Those are of the holes alone, and count the undoped crystal's own among them.", "The values without an axis are for grains of all orientations side by side.", "While one sign of carrier conducts, the coefficient depends on how the relaxation time changes with energy, and not on its length. The second set of values has scattering in proportion to the density of states, which in doped crystals missed measurements by more, nearly always falling short, and sometimes had the wrong sign. Among undoped semimetals it had the measured sign in CoSi, NbP, NbAs, TaAs and ScAs, but on r²SCAN's bands not in Fe₂VAl.", "Doping only moves the Fermi level in the static crystal's bands, which is crude at 10²¹ per cm³. Phonon drag and polarons are left out, and whether the crystal can be so doped or so heated isn't calculated."], "caution": "Some of these results are doubtful; see the notes after them.", "values": {"net_doping_per_cm3": [1e+18, 1e+19, 1e+20, 1e+21], "seebeck_coefficient_microvolt_per_K": {"300 K": [-13, -13, -14, -5], "600 K": [-15, -15, -15, 7], "900 K": [-8, -7, -6, 20]}, "seebeck_coefficient_with_scattering_by_density_of_states_microvolt_per_K": {"300 K": [-12, -12, -13, -1], "600 K": [-14, -14, -14, 1], "900 K": [-9, -9, -9, 1]}, "seebeck_coefficient_by_axis_microvolt_per_K": {"a": {"300 K": [-9, -9, -10, 2], "600 K": [-5, -5, -4, 18], "900 K": [6, 6, 8, 36]}, "c": {"300 K": [-17, -17, -17, -11], "600 K": [-23, -23, -23, -2], "900 K": [-18, -17, -16, 7]}}, "conductivity_over_relaxation_time_1e18_per_ohm_m_s": {"300 K": [69, 69, 67, 56], "600 K": [69, 68, 68, 63], "900 K": [71, 71, 70, 70]}, "conductivity_over_relaxation_time_by_axis_1e18_per_ohm_m_s": {"a": {"300 K": [44, 44, 43, 39], "600 K": [44, 44, 43, 43], "900 K": [45, 45, 45, 48]}, "c": {"300 K": [120, 120, 120, 90], "600 K": [120, 120, 120, 100], "900 K": [120, 120, 120, 110]}}, "undoped_seebeck_coefficient_microvolt_per_K": {"300 K": -13, "600 K": -15, "900 K": -8}, "undoped_seebeck_coefficient_with_scattering_by_density_of_states_microvolt_per_K": {"300 K": -12, "600 K": -14, "900 K": -9}, "undoped_seebeck_coefficient_by_axis_microvolt_per_K": {"a": {"300 K": -9, "600 K": -5, "900 K": 6}, "c": {"300 K": -17, "600 K": -23, "900 K": -18}}, "undoped_conductivity_over_relaxation_time_1e18_per_ohm_m_s": {"300 K": 69, "600 K": 69, "900 K": 71}, "undoped_conductivity_over_relaxation_time_by_axis_1e18_per_ohm_m_s": {"a": {"300 K": 44, "600 K": 44, "900 K": 45}, "c": {"300 K": 120, "600 K": 120, "900 K": 120}}, "undoped_carriers_of_each_sign_per_cm3": {"300 K": 6.4e+20, "600 K": 7e+20, "900 K": 8e+20}, "fermi_level_below_the_valence_band_top_eV": {"300 K": [0.43, 0.43, 0.44, 0.53], "600 K": [0.43, 0.43, 0.44, 0.53], "900 K": [0.43, 0.43, 0.44, 0.53]}, "conductivity_mass_in_electron_masses": {"300 K": [0.61, 0.61, 0.62, 0.74], "600 K": [0.64, 0.64, 0.65, 0.74], "900 K": [0.68, 0.68, 0.68, 0.76]}, "seebeck_mass_in_electron_masses": {"300 K": [0.64, 0.64, 0.66, 1.1], "600 K": [0.8, 0.8, 0.83, 1.2], "900 K": [0.97, 0.97, 0.99, 1.3]}, "highest_power_factor_over_relaxation_time_1e10_W_per_m_K2_s": {"600 K": 0.33, "900 K": 2.9}, "doping_at_that_power_factor_per_cm3": {"600 K": 1e+21, "900 K": 1e+21}, "seebeck_coefficient_at_that_power_factor_microvolt_per_K": {"600 K": 7, "900 K": 20}, "overlap_of_these_bands_eV": 0.59}, "structure": {"cell": {"a": 6.498, "c": 3.962}, "sites": [["Sc", "3f", 0.4279, 0, 0], ["Cu", "3g", 0.7573, 0, 0.5], ["Ge", "1a", 0, 0, 0], ["Ge", "2d", "1/3", "2/3", 0.5]], "relaxed_in": "r²SCAN", "starting_structure": "a calculated one from the Materials Project"}, "ground_state": {"method": "r²SCAN", "program": "dft", "energy_above_hull_meV_per_atom": 0, "magnetic_order": "none"}, "notes_on_the_results": {"notes": ["The undoped crystal's own electrons and holes change the coefficient by 10 μV/K or more up to 10²¹ per cm³ at 300 K, up to 10²¹ at 600 K and up to 10²¹ at 900 K, and the second set's often at heavier doping and lower temperature too. Those values, of which some even have their sign reversed, hang on the overlap, and on giving electrons and holes the same relaxation time. r²SCAN can close a real gap. HSE06 gives these bands no gap.", "The bands have an overlap of 0.59 eV, against an overlap of 0.57 eV without spin–orbit coupling. A narrow gap or an overlap can change much with the method, and these results with it.", "Within 0.3 eV of their top, the valence bands have maxima at Γ (one valley) and at Γ (one valley, 0.05 eV lower).", "If the real crystal has a gap, even HSE06 may leave it too narrow or closed, since the structure was relaxed without one, which can move the bonds that set it.", "The undoped values hang on the overlap, and the coefficient above all on the assumption that electrons and holes have the same relaxation time.", "The highest power factor is sought among the dopings of 10¹⁷ to 10²¹ per cm³ that give the coefficient the carriers' own sign, and leave the Fermi level within 0.5 eV of the overlap. At 600 and 900 K it is still rising at one of those limits. At 300 K there is no such doping. At 600 and 900 K its coefficient is under 100 μV/K in size, so the carriers' own conduction of heat would leave a poor thermoelectric."]}, "run_times": {"this_property": ["r²SCAN+SOC single point with band energies, 4 runs (9 atoms, 539 k-points): from 27 s (bands at 42 k-points) to 78 s (bands at 245 k-points) on 16 vCPUs (AMD EPYC), summing to 3.6 min.", "BoltzTraP2, band interpolation and Boltzmann transport (9 atoms, 22 bands, 624 irreducible k-points): 42 s on 4 vCPUs (AMD EPYC).", "BoltzTraP2, band interpolation and search for valleys (9 atoms, 22 bands, 624 irreducible k-points): 31 s on 4 vCPUs (AMD EPYC).", "Together these used 62 vCPU-minutes."]}}